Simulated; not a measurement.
{"formula": "KPbCl3", "space_group": "Cmcm", "property": "spin–orbit splittings at the band edges", "method": {"name": "r²SCAN with spin–orbit coupling", "program": "dft", "known_error": "In our tests on 11 semiconductors with no atom heavier than tellurium, r²SCAN's split-off energies were typically 5% under the measured ones (in Carrier and Wei, arXiv:cond-mat/0403409), while its gaps are usually too narrow, and its spin splittings have had only one test against measurement (Sakano et al., arXiv:1205.3005)."}, "notes": ["The bands, and so the gap, were made self-consistent with spin–orbit coupling, with no atom moved.", "The crystal has an inversion, which with time reversal keeps every level twofold, so no band's spins are split.", "Coordinates of k are in the reciprocal axes of the conventional cell.", "The remaining notes are on the crystal's structure and ground state.", "Without spin–orbit coupling, the gap in r²SCAN+rVV10 of a halide of Tl or Pb is typically about 10% too narrow.", "With spin–orbit coupling a gap in r²SCAN+rVV10 is usually too narrow, so it needn't be nearer the real one than the gap without."], "structure": {"cell": {"a": 4.179, "b": 13.52, "c": 10.459}, "sites": [["K", "4c", 0, 0.2496, 0.25], ["Pb", "4a", 0, 0, 0], ["Cl", "4c", 0, 0.9173, 0.25], ["Cl", "8f", 0, 0.3583, 0.561]], "relaxed_in": "r²SCAN+rVV10", "starting_structure": "a calculated one from the Open Quantum Materials Database"}, "values": {"r²SCAN_gap_without_the_coupling_eV": 3.73, "r²SCAN_gap_with_the_coupling_eV": 2.98, "valence_top_at": "near k = (0.27, 0, 0)", "conduction_bottom_at": "zone-boundary point k = (0, 1, 0)", "valence_spin_splitting_meV": 0, "valence_spin_splitting_coefficient_α_eV_Å": 0, "conduction_spin_splitting_meV": 0, "conduction_spin_splitting_coefficient_α_eV_Å": 0}, "ground_state": {"method": "r²SCAN+rVV10", "program": "dft", "energy_above_hull_meV_per_atom": 26, "magnetic_order": "none"}, "notes_on_the_results": {"notes": ["Without the coupling, neither edge is a threefold level that lies clear of the other bands, so no split-off energy is given."]}, "run_times": {"this_property": ["r²SCAN single point, 2 runs (10 atoms): 10 s (48 k-points) and 18 s (144 k-points) on 4 vCPUs (Intel Xeon).", "r²SCAN single point with band energies, 3 runs (10 atoms, 48 k-points): from 13 s (bands at 7 k-points) to 22 s (bands at 53 k-points) on 4 vCPUs (Intel Xeon), summing to 50 s.", "r²SCAN+SOC single point with band energies (10 atoms, 48 k-points, with a search for the band edges over many further k-points): 10 s on 16 vCPUs (Intel Xeon).", "Together these used 7.9 vCPU-minutes."]}}